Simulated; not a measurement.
{"formula": "Sr3CrV2O9", "space_group": "P-3m1", "property": "magnetic moments under pressure", "method": {"name": "r²SCAN+U (U = 1 eV on Cr and 1 eV on V), from cells of slightly less and more volume with the shape and atoms relaxed, at 0 K", "program": "dft", "known_error": "In our tests of r²SCAN on three strongly magnetic metals, the net moment's fall with pressure was within 12% of the measured one in two of them, but three times too small in YFe₂, and in 29 crystals whose d ln m/d ln V was 1 or more, another meta-GGA found no magnetic order in half, and typically differed by a factor of two in the rest."}, "notes": ["The remaining notes are on the crystal's structure and ground state.", "r²SCAN+U can choose the wrong magnetic order, or give one to a crystal that really has none."], "caution": "The crystal's structure or ground state is in some doubt; see the notes after the results.", "structure": {"cell": {"a": 5.429, "c": 6.656}, "sites": [["Sr", "1a", 0, 0, 0], ["Sr", "2d", "1/3", "2/3", 0.3328], ["Cr", "1b", 0, 0, 0.5], ["V", "2d", "1/3", "2/3", 0.8287], ["O", "3e", 0.5, 0, 0], ["O", "6i", 0.1698, 0.8302, 0.6716]], "relaxed_in": "r²SCAN+U (U = 1 eV on Cr and 1 eV on V)", "starting_structure": "a calculated one from the Alexandria database"}, "values": {"log_moment_slope_with_log_volume": 0.77, "hydrostatic_bulk_modulus_GPa": 187}, "ground_state": {"method": "r²SCAN+U", "program": "dft", "energy_above_hull_meV_per_atom": 40, "magnetic_order": "ferrimagnetic"}, "notes_on_the_results": {"notes": ["With 2% less and more volume (steps of 0.02 in ln V), and the shape and atoms relaxed, in the same magnetic order, the pressure changes by +3.93 and −3.56 GPa, which is a bulk modulus of 187 GPa. Each 1% of volume changes a by 0.33% and c by 0.34%.", "The integral of the spin density's size, which is 0.28 μB per atom, changes by −1.62% when squeezed and by +1.48% when stretched, so d ln m/d ln V is 0.77. The net moment doesn't change.", "The remaining notes are on the crystal's structure and ground state.", "The crystal comes out as a metal with its U, which suits insulators: a U favours moments, and an order of charges or orbitals that would open a gap can be missed."]}, "run_times": {"this_property": ["r²SCAN+U relaxation in a fixed cell, 9 runs (15 atoms, 486 k-points, spin-polarised): from 44 s (2 steps) to 2.0 min (6 steps) on 16 vCPUs (AMD EPYC), summing to 12 min."]}}